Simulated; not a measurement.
{"subject": "InGaZnO₄ with Y on 25% of the In sites (3.1×10²¹ cm⁻³)", "series": ["Dopants on 25% of the In sites of InGaZnO₄ (3.1×10²¹ cm⁻³)", "Y on In in InGaZnO₄"], "host": {"name": "InGaZnO₄", "space_group": "R3m", "conventional_vectors_ang": {"a": [-1.655, 2.867, 0.0], "b": [3.311, 0.0, 0.0], "c": [0.0, 0.0, -25.765]}, "about": "Its lattice was relaxed beforehand in our DFT code, with r²SCAN. It's a crystal with its Ga and Zn in separate layers. Real IGZO has those mixed, and in transistors is mostly amorphous.", "conduction_edge_at": "Γ", "valence_edge_at": "0.33 of the way from Γ to Z"}, "cell": {"about": "One neutral dopant in a periodic cell with the undoped lattice, so the dopants form an ordered array, all of them substitutional, with no pairs, clusters or compensating defects. It doesn't show whether so much can be dissolved, or how much of it would be active in a real sample. In particular, one neutral dopant can't form a negative DX centre by taking another's electron.", "formula": "Zn4In3Ga4O16Y", "nearest_dopants_apart_ang": 6.6, "vectors_ang": [[-3.311, 5.734, 0.0], [6.621, 0.0, 0.0], [0.0, -3.823, -8.588]]}, "structure": {"method": "r²SCAN in VASP 6.6.1 (our patched build), on a k-mesh of 4×4×4, shifted off Γ, with our own optimiser. PBEsol first relaxed 6 starts with no symmetry in a cell of 63 atoms: the dopant on its site, with its neighbours moved out or in, with a bond broken in either of two ways, and shaken. r²SCAN then relaxed the lowest few there, each with the symmetry that it nearly had, and the best once more with no symmetry and a bond stretched. The lowest, and up to three others that might be lower at this concentration, were then relaxed in this cell. A form with less symmetry is taken only if it's lower by about 0.03 eV. In r²SCAN, a dopant whose valence differs from the replaced atom's began with a moment, and unless one is given lost it, or was lower without it. A hybrid's own relaxation, which wasn't run, might trap a carrier that this leaves free.", "site": "In site, beside 6 O", "point_group": "3m", "keeps_the_site's_symmetry": true, "dopant's_move_ang": 0.12, "bonds_ang": ["O 2.240", "O 2.240", "O 2.240", "O 2.275", "O 2.275", "O 2.275"], "the_replaced_atom's_bonds_ang": ["O 2.185", "O 2.185", "O 2.185", "O 2.191", "O 2.191", "O 2.191"], "atoms_near_the_dopant_ang": ["Y 0.000 0.000 0.000", "O 1.743 -1.006 -0.983", "O 0.000 2.012 -0.983", "O -1.743 -1.006 -0.983", "O 0.000 -1.943 1.185", "O 1.682 0.971 1.185", "O -1.682 0.971 1.185", "O 0.000 0.000 -2.775"]}, "lattice_strain": {"method": "r²SCAN in VASP 6.6.1 (our patched build): the doped cell's stress, less the undoped cell's and corrected for the plane waves' cutoff and the forces left on its atoms, over the host's stiffness. This is the strain that would free the cell, to first order, averaged over the dopant's orientations. It includes the free carriers' own effect. The bands below are at the undoped lattice, and the gap's further change is the undoped host's under this strain, in r²SCAN.", "known_error": "Against measured lattices, for 17 dopants in Si, Ge, diamond, GaAs, GaSb and two oxides, the median error in the strain over the dopants' density was 0.25 Å³, or 9%, with every sign right, which passed our check. In those oxides, Nb's in SrTiO₃ was 1% too large, and Sn's in In₂O₃ 37% too small. It has no layered host.", "mean_linear_strain_percent": 0.441, "by_axis_percent": {"across c": 0.883, "along c": -0.444}, "linear_strain_over_the_dopants'_density_ang3": 1.44, "gap's_further_change_eV": -0.029}, "bands": {"method": "Each method is a self-consistent run in VASP 6.6.1 (our patched build) on the structure above, with a Gaussian smearing of 0.08 eV and no spin–orbit coupling. Our own script unfolds its orbitals by projecting them on the host's Bloch states. A doped cell's band edge is where most of the weight of the host's edge state has gone, so the dopant's own states may lie in the gap beyond it. Where the dopant splits degenerate states, an edge or valley is the mean of those that fold onto one k-point of the cell. Changes are from the same cell with no dopant, and an edge's own shift is against the mean potential at the cores of the host's atoms beyond the dopant's neighbours. A share on an atom is that of the weight within all the atoms' spheres. Carriers count as free where over half of their orbital (or 35%, if that gives a whole number of them) lies on the host's few states nearest the edge, or nearly all on its nearest dozen, and the edge itself holds some. Two filled orbitals that share one such state evenly count as one. The plane waves reach 430 eV, with the PAW files Ga_d_GW, In_d_GW, O_GW, Y_sv and Zn_GW. The array folds host states near the conduction edge onto each other, and the dopant's self-consistent potential mixes them. The scattering potential is the root-mean-square matrix element between those that first become nearly level, about 2.69 eV from the edge and 1.12 Å⁻¹ apart, times the cell's volume. Where a second band is nearly level at the same wavevector, the mean includes the element with it too, which may be zero by symmetry. In the Born approximation the rate of scattering between them goes as its square. It isn't a mobility, and says nothing of scattering between other states. It's left out where the dopant mixes them strongly with further levels.", "known_error": "For 11 isovalent dopants in tetrahedral hosts and In₂O₃, HSE06's change of gap, with the lattice free, always had the measured sign, and a median error of 0.02 eV, or 18% (15 to 34% in the meta-GGAs). It missed our check on the differences between one host's dopants. In our tests on F in ZnO and Al in Si, a cutoff of 620 eV with finer grids moved the meta-GGAs' change of gap, Fermi level and mass by at most 1%. For Al in 54 atoms of Si, a finer k-mesh moved HSE06's by 3%, 1% and under 1%. The array's shape matters. For 147 dopants in two shapes of cell, scaled to one concentration, r²SCAN's change of gap differed by a median of 0.012 eV (28% of it), and for one in ten by over 0.04 eV, or more than its own size. ", "HSE06, a screened hybrid": {"k_mesh": "3×3×3, through Γ", "spin": "It was run without spin.", "outcome": "It gives no free carriers.", "undoped_gap_eV": 2.996, "gap_change_eV": 0.32, "conduction_edge": {"shift_eV": 0.295, "weight_kept_percent": 91, "on_the_dopant_percent": 1.8}, "valence_edge": {"shift_eV": -0.025, "weight_kept_percent": 98, "on_the_dopant_percent": 0.3}, "gap_between_the_cell's_filled_and_empty_bands_at_the_k_points_run_eV": 3.315, "conduction_band_at_the_level_that_one_electron_for_each_dopant_would_reach": {"slope_over_the_undoped_band's": 1.0, "at_each_pair_of_k_points": [1.0, 1.0], "with_only_the_seven_nearest_put_down_to_the_array": 0.99, "with_the_array's_own_slowing": 0.95, "weight_kept_percent": 93, "on_the_dopant_percent": 1.7, "mostly_in_its_shell": "p", "on_the_replaced_atom_when_undoped_percent": 5.7}, "scattering_potential_for_electrons_eV_ang3": 15.0}, "r²SCAN, a meta-GGA": {"k_mesh": "6×6×6, shifted off Γ", "spin": "It was run without spin.", "outcome": "It gives no free carriers.", "undoped_gap_eV": 1.748, "gap_change_eV": 0.319, "conduction_edge": {"shift_eV": 0.296, "weight_kept_percent": 90, "on_the_dopant_percent": 1.8}, "valence_edge": {"shift_eV": -0.023, "weight_kept_percent": 99, "on_the_dopant_percent": 0.2}, "gap_between_the_cell's_filled_and_empty_bands_at_the_k_points_run_eV": 2.066, "conduction_band_at_the_level_that_one_electron_for_each_dopant_would_reach": {"slope_over_the_undoped_band's": 1.0, "at_each_pair_of_k_points": [1.0, 1.0], "with_only_the_seven_nearest_put_down_to_the_array": 0.99, "with_the_array's_own_slowing": 0.95, "weight_kept_percent": 92, "on_the_dopant_percent": 1.7, "mostly_in_its_shell": "p", "on_the_replaced_atom_when_undoped_percent": 6.0}, "scattering_potential_for_electrons_eV_ang3": 14.0}, "TASK, a meta-GGA made for band gaps": {"k_mesh": "6×6×6, shifted off Γ", "spin": "It was run without spin.", "outcome": "It gives no free carriers.", "undoped_gap_eV": 2.669, "gap_change_eV": 0.326, "conduction_edge": {"shift_eV": 0.297, "weight_kept_percent": 91, "on_the_dopant_percent": 1.6}, "valence_edge": {"shift_eV": -0.029, "weight_kept_percent": 99, "on_the_dopant_percent": 0.2}, "gap_between_the_cell's_filled_and_empty_bands_at_the_k_points_run_eV": 2.994, "conduction_band_at_the_level_that_one_electron_for_each_dopant_would_reach": {"slope_over_the_undoped_band's": 1.01, "at_each_pair_of_k_points": [1.0, 1.01], "with_only_the_seven_nearest_put_down_to_the_array": 1.0, "with_the_array's_own_slowing": 0.95, "weight_kept_percent": 92, "on_the_dopant_percent": 1.5, "mostly_in_its_shell": "p", "on_the_replaced_atom_when_undoped_percent": 5.8}, "scattering_potential_for_electrons_eV_ang3": 24.0}, "LAK, a meta-GGA made for gaps and bonding": {"k_mesh": "6×6×6, shifted off Γ", "spin": "It was run without spin.", "outcome": "It gives no free carriers.", "undoped_gap_eV": 1.981, "gap_change_eV": 0.319, "conduction_edge": {"shift_eV": 0.295, "weight_kept_percent": 91, "on_the_dopant_percent": 1.9}, "valence_edge": {"shift_eV": -0.024, "weight_kept_percent": 99, "on_the_dopant_percent": 0.2}, "gap_between_the_cell's_filled_and_empty_bands_at_the_k_points_run_eV": 2.299, "conduction_band_at_the_level_that_one_electron_for_each_dopant_would_reach": {"slope_over_the_undoped_band's": 1.0, "at_each_pair_of_k_points": [1.0, 1.0], "with_only_the_seven_nearest_put_down_to_the_array": 0.99, "with_the_array's_own_slowing": 0.95, "weight_kept_percent": 92, "on_the_dopant_percent": 1.8, "mostly_in_its_shell": "p", "on_the_replaced_atom_when_undoped_percent": 5.9}, "scattering_potential_for_electrons_eV_ang3": 14.0}, "agreement": "The methods agree on the number of free carriers. At the undoped lattice the gap widens in HSE06, r²SCAN, TASK and LAK."}, "run_times": ["PBEsol relaxation of a doped cell in VASP, 6 runs (63 atoms): 293 to 912 s each on 8 vCPUs (AMD EPYC, Intel Xeon).", "r²SCAN relaxation of a doped cell in VASP, 2 runs (63 atoms): 1,961 to 4,051 s each on 32 vCPUs (AMD EPYC).", "r²SCAN relaxation of a doped cell in VASP (28 atoms): 1,449 s on 8 vCPUs (AMD EPYC).", "r²SCAN stress of the doped cell in VASP (28 atoms): 1,481 s on 16 vCPUs (AMD EPYC).", "r²SCAN stress of the undoped cell in VASP (28 atoms): 1,023 s on 16 vCPUs (AMD EPYC).", "r²SCAN bands of the doped cell in VASP (28 atoms): 585 s on 16 vCPUs (AMD EPYC).", "r²SCAN bands of the undoped cell in VASP (28 atoms): 681 s on 16 vCPUs (AMD EPYC).", "TASK bands of the doped cell in VASP (28 atoms): 984 s on 16 vCPUs (AMD EPYC).", "TASK bands of the undoped cell in VASP (28 atoms): 800 s on 16 vCPUs (Intel Xeon).", "LAK bands of the doped cell in VASP (28 atoms): 717 s on 16 vCPUs (AMD EPYC).", "LAK bands of the undoped cell in VASP (28 atoms): 643 s on 16 vCPUs (AMD EPYC).", "HSE06 bands of the doped cell in VASP (28 atoms): 4,124 s on 32 vCPUs (Intel Xeon).", "HSE06 bands of the undoped cell in VASP (28 atoms): 2,366 s on 32 vCPUs (AMD EPYC)."]}